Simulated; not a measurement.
{"formula": "GdPd2Ge2", "space_group": "I4/mmm", "property": "surface energy and work function", "of": {"face": "(1 0 3)", "termination": "Pd, with Ge at 0.29 Å beneath it as cut"}, "method": {"name": "r²SCAN on a slab", "program": "dft", "known_error": "In our r²SCAN tests on four faces of Fe and Ni, work functions were 0.25 to 1.0 eV too low, and Fe's mean surface energy matched measurement; other magnets' are untested."}, "notes": ["The slab was started in the crystal's magnetic order, and no other was tried at the face.", "The surface stress is rough: in our test on one face of a metal, it went from 0.8 to 1.9 N/m with the mesh and the thickness.", "The moments are sizes, for each element's outermost atoms, however deep those lie. Each is within a sphere whose radius is about 0.4 of its atom's shortest bond, so a change in that bond at the face changes the value by that alone.", "The slab is bare and stoichiometric. A learned potential (PET-OMat, with Tb for Gd) chose its cut and starting positions, from which r²SCAN relaxed it. A reconstruction may have been missed, and no other thickness was tried.", "The remaining notes are on the crystal's structure and ground state.", "r²SCAN can choose the wrong magnetic order in a metal."], "values": {"surface_energy_J_per_m2": 1.06, "work_function_eV": 4.27, "tensile_surface_stress_averaged_over_directions_N_per_m": 1.8, "outer_atoms_move_out_from_slab_middle_A": {"Pd": -0.39}, "moment_within_spheres_of_topmost_atoms_μB": {"Gd": 7.13}, "their_moment_within_spheres_in_the_crystal_μB": {"Gd": 7.13}}, "structure": {"cell": {"a": 4.258, "c": 10.14}, "sites": [["Gd", "2a", 0, 0, 0], ["Pd", "4d", 0, 0.5, 0.25], ["Ge", "4e", 0, 0, 0.3799]], "relaxed_in": "r²SCAN", "starting_structure": "a calculated one from the Materials Project", "slab": {"atoms": 20, "thickness_A": 10.6, "surface_cell": {"a": 4.26, "b": 8.43, "gamma": 104.6}}}, "ground_state": {"method": "r²SCAN", "program": "dft", "energy_above_hull_meV_per_atom": 0, "magnetic_order": "antiferromagnetic"}, "notes_on_the_results": {"notes": ["The cut breaks 17.3 Gd–Pd (3.31 Å), 11.5 Gd–Ge (3.25 Å), 5.8 Pd–Ge (2.50 Å), 5.8 Pd–Pd (3.01 Å) and 2.9 Ge–Ge (2.43 Å) bonds per nm², for the two new faces together."]}, "run_times": {"this_property": ["The learned potential PET-OMat, first guess at the structure, which DFT may not use (10 atoms): 7 s on 4 vCPUs (Intel Xeon).", "The learned potential PET-OMat, screening and relaxations of candidate slabs, 3 runs (at most 96 atoms): from 43 s (1 face) to 2.9 min (12 faces) on 16 vCPUs (AMD EPYC), summing to 4.9 min.", "r²SCAN relaxation in a fixed cell, 5 runs (spin-polarised, cell with vacuum): from 73 s (30 atoms, 45 k-points, 4 steps) to 8.6 min (60 atoms, 27 k-points, 7 steps) on 16 vCPUs (AMD EPYC), summing to 16 min.", "r²SCAN single point, 10 runs (spin-polarised): from 25 s (10 atoms, 1,183 k-points) to 7.0 min (60 atoms, 52 k-points, cell with vacuum) on 16 vCPUs (AMD EPYC), summing to 23 min.", "Together these used 12 vCPU-hours.", "These runs were for 5 cuts of its faces together."]}}